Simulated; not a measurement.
{"material": "amorphous La₀.₉Si₀.₁O₁.₅₅ on Si₃Ge", "family": "amorphous insulators on silicon, germanium and other cubic channels", "design": {"channel": "Si3Ge", "host": "La", "guest": "Si", "share": 0.1, "nitrogen": 0}, "what": "one periodic stack of amorphous La₀.₉Si₀.₁O₁.₅₅ and Si₃Ge(001), with two interfaces", "formula": "La36Ge24O78Si68", "method": "A stack is periodic, with two abrupt interfaces on Si₃Ge(001), and has no native oxide, interlayer, hydrogen or fixed charge. The insulator has just enough extra anions to take the electrons of the faces' cut bonds. The channel is an unstrained, ordered cell of eight atoms, and not a random alloy. The insulator was melted and quenched between the faces by the learned potential PET-MAD, with every mass set to 25 u, under restraints that keep the channel whole, its back bonds free of anions, the anions apart and the film unpolarised. Then r²SCAN relaxed it for up to about eight steps at one k-point, with the channel's inner planes held, and lined up the two sides by the potentials at their atoms. The insulator's edges are medians over 6 cells of the glass alone, which PET-MAD quenched and r²SCAN relaxed. They are from PBE0 with 1/ε∞ of exact exchange, in one snapshot of PET-MAD's zero-point and 300 K vibrations. The channel's edges are HSE06's at r²SCAN's lattice, with the valence edge raised as spin–orbit coupling raises r²SCAN's. The code is our DFT code, but for the channel's lattice and spin–orbit shift and the glass's ε∞, which are VASP's.", "check_against_measurements": {"summary": "This method failed its check, against internal photoemission from one group on 12 channels and photoemission from seven groups on silicon. Between channels, a change in the insulator's conduction edge over the channel's valence edge was 0.68 eV off (root mean square), where 0.5 was allowed and predicting no change gives 0.70. A change of insulator was 0.69 eV off for electrons, against 0.64, and 0.87 for holes, against 0.92. Without silica, both were about twice as far off as predicting no change. Against internal photoemission, the conduction edges of insulators other than silica lay 0.5 eV too low on silicon, on average, and 0.5 eV too high on germanium. Barriers for holes were 0.7 eV too high on average, and Al₂O₃'s and HfO₂'s on silicon 0.9 to 2.3 eV too high. Nine of the alloy channels weren't compared, SiGe among them. The channel's gap, which the barrier for electrons subtracts, is unchecked, as are the density, the permittivity and the bonds.", "properties": {}}, "caveats": ["The potential feels no long-range field, and it sets where the ions near the interface end up, and so the interface's dipole. Melting eight pairs again in r²SCAN moved their mean barriers by up to 0.7 eV, and the standard errors leave that out.", "A stack has a gap if r²SCAN gives it over 0.3 eV at its one k-point. The others are averaged in, and the mean is unsound if they are the majority.", "By our own rule, a cell is partly crystallised if its cations' strongest Bragg peak is over half a perfect crystal's. Glassy ones have 0.15 to 0.4 of it, and some lie between.", "The hybrid's gaps of these glasses can miss those of real films by about 2 eV either way. Silica's is 9.9 eV against a measured 8.9 (Afanas'ev and Stesmans, 2000)."], "against_photoemission": "This very pair wasn't compared. In the check's AlLaO₃ on Si, the insulator's conduction edge over the channel's valence edge is within 0.1 eV of one group's measured value, and the barrier for holes is 0.36 eV above what follows from that group's gap of the insulator. In the check's LaLuO₃ on Si, the insulator's conduction edge over the channel's valence edge is 0.12 eV below one group's measured value, and the barrier for holes is 0.21 eV above what follows from that group's gap of the insulator. In the check's LaScO₃ on Si, the insulator's conduction edge over the channel's valence edge is 0.18 eV below one group's measured value, and the barrier for holes is within 0.1 eV of what follows from that group's gap of the insulator. This design may miss by another amount.", "this_stack": {"electron_barrier_ev": 2.373, "hole_barrier_ev": 2.154, "r2scan_gap_at_one_k_point_ev": 0.088}, "mean_of_all_stacks": {"electron_barrier_ev": 2.328, "hole_barrier_ev": 2.198, "percent_with_a_gap": 80.0}, "partly_crystallised": false, "strongest_bragg_peak_of_the_cations": 0.283, "mean_atom_of_the_channel_faces": {"bonds_to_insulator_anions": 2.0, "bonds_to_insulator_cations": 0.0, "bonds_along_the_face": 0.0, "share_with_under_four_bonds": 0.062}, "largest_force_left_ev_angstrom": 0.122, "quench_ps": 13.8, "structure_from_learned_potential": {"lattice_angstrom": [[10.99, 0.0, 0.0], [0.0, 10.99, 0.0], [0.0, 0.0, 31.422]], "sites_fractional": [["Si", 0.9713, 0.9817, 0.4392], ["Si", 0.2786, 0.2736, 0.4363], ["Si", 0.0169, 0.5308, 0.4395], ["Si", 0.2383, 0.7189, 0.4351], ["Si", 0.5315, 0.0237, 0.4382], ["Si", 0.7447, 0.2287, 0.4404], ["Si", 0.483, 0.485, 0.4376], ["Si", 0.7765, 0.7674, 0.4404], ["Ge", 0.1212, 0.3758, 0.3972], ["Si", 0.3855, 0.1291, 0.3946], ["Ge", 0.1231, 0.8723, 0.3966], ["Si", 0.3795, 0.6205, 0.3918], ["Ge", 0.6311, 0.3731, 0.3976], ["Si", 0.8769, 0.1242, 0.394], ["Ge", 0.6292, 0.8709, 0.3965], ["Si", 0.8821, 0.6344, 0.3944], ["Si", 0.0005, 0.2499, 0.351], ["Ge", 0.253, 0.0024, 0.3514], ["Si", 0.0019, 0.7523, 0.349], ["Ge", 0.2487, 0.4981, 0.3491], ["Si", 0.505, 0.2533, 0.35], ["Ge", 0.7501, 0.0001, 0.3495], ["Si", 0.5012, 0.7513, 0.3505], ["Ge", 0.7539, 0.5033, 0.3517], ["Si", 0.1236, 0.1264, 0.306], ["Si", 0.3764, 0.3736, 0.306], ["Si", 0.1236, 0.6264, 0.306], ["Si", 0.3764, 0.8736, 0.306], ["Si", 0.6236, 0.1264, 0.306], ["Si", 0.8764, 0.3736, 0.306], ["Si", 0.6236, 0.6264, 0.306], ["Si", 0.8764, 0.8736, 0.306], ["Si", 0.9986, 0.0014, 0.2633], ["Si", 0.2514, 0.2486, 0.2633], ["Si", 0.9986, 0.5014, 0.2633], ["Si", 0.2514, 0.7486, 0.2633], ["Si", 0.4986, 0.0014, 0.2633], ["Si", 0.7514, 0.2486, 0.2633], ["Si", 0.4986, 0.5014, 0.2633], ["Si", 0.7514, 0.7486, 0.2633], ["Ge", 0.1236, 0.3736, 0.2196], ["Si", 0.3764, 0.1264, 0.2196], ["Ge", 0.1236, 0.8736, 0.2196], ["Si", 0.3764, 0.6264, 0.2196], ["Ge", 0.6236, 0.3736, 0.2196], ["Si", 0.8764, 0.1264, 0.2196], ["Ge", 0.6236, 0.8736, 0.2196], ["Si", 0.8764, 0.6264, 0.2196], ["Si", 0.9986, 0.2486, 0.1749], ["Ge", 0.2514, 0.0014, 0.1749], ["Si", 0.9986, 0.7486, 0.1749], ["Ge", 0.2514, 0.5014, 0.1749], ["Si", 0.4986, 0.2486, 0.1749], ["Ge", 0.7514, 0.0014, 0.1749], ["Si", 0.4986, 0.7486, 0.1749], ["Ge", 0.7514, 0.5014, 0.1749], ["Si", 0.1236, 0.1264, 0.1312], ["Si", 0.3764, 0.3736, 0.1312], ["Si", 0.1236, 0.6264, 0.1312], ["Si", 0.3764, 0.8736, 0.1312], ["Si", 0.6236, 0.1264, 0.1312], ["Si", 0.8764, 0.3736, 0.1312], ["Si", 0.6236, 0.6264, 0.1312], ["Si", 0.8764, 0.8736, 0.1312], ["Si", 0.0005, 0.9977, 0.0853], ["Si", 0.2505, 0.2503, 0.0883], ["Si", 0.9969, 0.5046, 0.0887], ["Si", 0.2447, 0.7524, 0.0865], ["Si", 0.5034, 0.9974, 0.0901], ["Si", 0.7538, 0.2459, 0.0899], ["Si", 0.5013, 0.4981, 0.0877], ["Si", 0.7576, 0.7425, 0.0874], ["Ge", 0.1219, 0.3778, 0.0456], ["Si", 0.3851, 0.1267, 0.0483], ["Ge", 0.1099, 0.8626, 0.0356], ["Si", 0.3718, 0.622, 0.0462], ["Ge", 0.6302, 0.3662, 0.0455], ["Si", 0.8787, 0.1321, 0.0441], ["Ge", 0.6269, 0.869, 0.046], ["Si", 0.8974, 0.6385, 0.0419], ["Si", 0.9845, 0.2703, 0.9992], ["Ge", 0.2738, 0.9938, 0.001], ["Si", 0.0493, 0.7249, 0.97], ["Ge", 0.2545, 0.4968, 0.998], ["Si", 0.5269, 0.221, 0.002], ["Ge", 0.7433, 0.0094, 0.0015], ["Si", 0.479, 0.7644, 0.0043], ["Ge", 0.7793, 0.4837, 0.0052], ["O", 0.0559, 0.5812, 0.8465], ["La", 0.5246, 0.7507, 0.5187], ["La", 0.2437, 0.2692, 0.9334], ["Si", 0.1052, 0.699, 0.8199], ["La", 0.5478, 0.7642, 0.7253], ["O", 0.6435, 0.6359, 0.566], ["O", 0.4662, 0.1839, 0.7284], ["O", 0.1503, 0.6146, 0.9729], ["O", 0.8234, 0.4419, 0.7543], ["O", 0.98, 0.7439, 0.5556], ["O", 0.234, 0.2176, 0.4818], ["La", 0.8255, 0.1856, 0.7355], ["O", 0.8541, 0.3447, 0.8486], ["O", 0.4985, 0.0388, 0.8303], ["La", 0.731, 0.5019, 0.6924], ["La", 0.6986, 0.9571, 0.8114], ["La", 0.3888, 0.458, 0.7156], ["O", 0.7988, 0.2674, 0.4862], ["O", 0.2833, 0.2727, 0.6741], ["La", 0.0668, 0.2046, 0.829], ["O", 0.1284, 0.6261, 0.6162], ["O", 0.5228, 0.7132, 0.9585], ["O", 0.7106, 0.5205, 0.9566], ["O", 0.9501, 0.6498, 0.6932], ["O", 0.7536, 0.9633, 0.5573], ["La", 0.9078, 0.6517, 0.6153], ["O", 0.5716, 0.5557, 0.7439], ["O", 0.0518, 0.2063, 0.9602], ["O", 0.746, 0.5717, 0.8768], ["O", 0.4786, 0.0358, 0.6617], ["O", 0.1304, 0.3566, 0.8772], ["La", 0.8573, 0.266, 0.6217], ["O", 0.5983, 0.3427, 0.5473], ["La", 0.1733, 0.7146, 0.6832], ["O", 0.3834, 0.2386, 0.8778], ["O", 0.9378, 0.1034, 0.6721], ["O", 0.3771, 0.3805, 0.4506], ["O", 0.3004, 0.3883, 0.778], ["O", 0.8727, 0.8776, 0.4546], ["O", 0.1966, 0.5119, 0.6938], ["La", 0.2808, 0.484, 0.8419], ["O", 0.7022, 0.2021, 0.8026], ["La", 0.6235, 0.1342, 0.5375], ["La", 0.0306, 0.4578, 0.7352], ["La", 0.3323, 0.991, 0.6023], ["O", 0.6716, 0.1453, 0.6089], ["O", 0.4192, 0.1551, 0.5713], ["O", 0.8618, 0.4609, 0.5833], ["La", 0.3909, 0.3954, 0.5369], ["O", 0.4684, 0.2813, 0.9599], ["O", 0.1122, 0.8231, 0.9375], ["Si", 0.7673, 0.2237, 0.8494], ["La", 0.9343, 0.4821, 0.8988], ["O", 0.799, 0.9381, 0.9558], ["O", 0.2502, 0.1303, 0.7923], ["O", 0.9863, 0.1815, 0.5676], ["La", 0.5098, 0.2597, 0.6395], ["O", 0.6185, 0.9851, 0.7282], ["O", 0.3751, 0.4204, 0.607], ["O", 0.3749, 0.5324, 0.9037], ["O", 0.0305, 0.0395, 0.4821], ["La", 0.2538, 0.9923, 0.484], ["Si", 0.4868, 0.0418, 0.7146], ["La", 0.962, 0.9386, 0.8923], ["La", 0.0315, 0.2907, 0.511], ["O", 0.7224, 0.2909, 0.6809], ["O", 0.5479, 0.4596, 0.6622], ["O", 0.1337, 0.6214, 0.454], ["O", 0.6355, 0.1266, 0.4524], ["O", 0.6168, 0.1114, 0.9829], ["O", 0.7698, 0.8579, 0.8706], ["O", 0.7178, 0.703, 0.4809], ["La", 0.1675, 0.403, 0.6273], ["O", 0.13, 0.0385, 0.8644], ["O", 0.9307, 0.6781, 0.9432], ["O", 0.3788, 0.9539, 0.7341], ["O", 0.3954, 0.8937, 0.8882], ["O", 0.3747, 0.6254, 0.5513], ["O", 0.1032, 0.6664, 0.7686], ["La", 0.2928, 0.9478, 0.8257], ["O", 0.2989, 0.7746, 0.4778], ["O", 0.059, 0.9114, 0.7043], ["O", 0.9774, 0.3883, 0.6671], ["O", 0.9554, 0.486, 0.4831], ["La", 0.4932, 0.0752, 0.9074], ["O", 0.4799, 0.9798, 0.4846], ["La", 0.6736, 0.9299, 0.6247], ["O", 0.8605, 0.9969, 0.7673], ["La", 0.206, 0.1386, 0.7219], ["O", 0.5236, 0.5346, 0.4837], ["O", 0.0336, 0.2425, 0.7544], ["O", 0.9089, 0.889, 0.6339], ["La", 0.92, 0.8046, 0.7514], ["O", 0.2995, 0.0708, 0.9522], ["La", 0.4647, 0.2372, 0.8057], ["La", 0.4874, 0.6225, 0.6179], ["O", 0.5251, 0.4371, 0.834], ["O", 0.3833, 0.678, 0.6855], ["O", 0.7182, 0.7544, 0.7762], ["La", 0.1656, 0.6505, 0.5404], ["O", 0.8927, 0.3775, 0.9803], ["O", 0.2051, 0.9256, 0.5455], ["O", 0.1679, 0.4261, 0.5461], ["O", 0.8624, 0.1095, 0.856], ["La", 0.6985, 0.5362, 0.8057], ["La", 0.5611, 0.4258, 0.9072], ["La", 0.7233, 0.7342, 0.9269], ["O", 0.3743, 0.863, 0.9889], ["La", 0.7377, 0.4939, 0.523], ["O", 0.4949, 0.8577, 0.5874], ["La", 0.3146, 0.735, 0.9203], ["La", 0.9677, 0.9551, 0.5574], ["O", 0.658, 0.2302, 0.8844], ["Si", 0.0055, 0.9759, 0.6607], ["O", 0.6566, 0.7247, 0.6644], ["O", 0.2469, 0.7173, 0.8368], ["O", 0.1268, 0.9938, 0.6313], ["O", 0.0255, 0.8217, 0.8249]]}, "structure_after_r2scan": {"lattice_angstrom": [[10.99, 0.0, 0.0], [0.0, 10.99, 0.0], [0.0, 0.0, 31.422]], "sites_fractional": [["Si", 0.9773, 0.9801, 0.4385], ["Si", 0.272, 0.2789, 0.436], ["Si", 0.0161, 0.5356, 0.4374], ["Si", 0.2322, 0.7303, 0.4359], ["Si", 0.5276, 0.0222, 0.4356], ["Si", 0.7388, 0.2303, 0.4392], ["Si", 0.4805, 0.4891, 0.4357], ["Si", 0.7764, 0.7703, 0.4392], ["Ge", 0.1196, 0.3801, 0.3957], ["Si", 0.3794, 0.1307, 0.3948], ["Ge", 0.1209, 0.8737, 0.3946], ["Si", 0.3754, 0.6284, 0.3928], ["Ge", 0.6291, 0.3764, 0.3965], ["Si", 0.8783, 0.1261, 0.395], ["Ge", 0.6287, 0.872, 0.3949], ["Si", 0.8813, 0.6378, 0.3928], ["Si", 1.0, 0.2502, 0.3506], ["Ge", 0.2522, 0.0026, 0.3509], ["Si", 0.002, 0.7531, 0.3477], ["Ge", 0.2504, 0.5014, 0.3491], ["Si", 0.5032, 0.2529, 0.3501], ["Ge", 0.7526, 0.0023, 0.3495], ["Si", 0.5007, 0.7513, 0.3499], ["Ge", 0.7544, 0.5043, 0.3508], ["Si", 0.1236, 0.1264, 0.306], ["Si", 0.3764, 0.3736, 0.306], ["Si", 0.1236, 0.6264, 0.306], ["Si", 0.3764, 0.8736, 0.306], ["Si", 0.6236, 0.1264, 0.306], ["Si", 0.8764, 0.3736, 0.306], ["Si", 0.6236, 0.6264, 0.306], ["Si", 0.8764, 0.8736, 0.306], ["Si", 0.9986, 0.0014, 0.2633], ["Si", 0.2514, 0.2486, 0.2633], ["Si", 0.9986, 0.5014, 0.2633], ["Si", 0.2514, 0.7486, 0.2633], ["Si", 0.4986, 0.0014, 0.2633], ["Si", 0.7514, 0.2486, 0.2633], ["Si", 0.4986, 0.5014, 0.2633], ["Si", 0.7514, 0.7486, 0.2633], ["Ge", 0.1236, 0.3736, 0.2196], ["Si", 0.3764, 0.1264, 0.2196], ["Ge", 0.1236, 0.8736, 0.2196], ["Si", 0.3764, 0.6264, 0.2196], ["Ge", 0.6236, 0.3736, 0.2196], ["Si", 0.8764, 0.1264, 0.2196], ["Ge", 0.6236, 0.8736, 0.2196], ["Si", 0.8764, 0.6264, 0.2196], ["Si", 0.9986, 0.2486, 0.1749], ["Ge", 0.2514, 0.0014, 0.1749], ["Si", 0.9986, 0.7486, 0.1749], ["Ge", 0.2514, 0.5014, 0.1749], ["Si", 0.4986, 0.2486, 0.1749], ["Ge", 0.7514, 0.0014, 0.1749], ["Si", 0.4986, 0.7486, 0.1749], ["Ge", 0.7514, 0.5014, 0.1749], ["Si", 0.1236, 0.1264, 0.1312], ["Si", 0.3764, 0.3736, 0.1312], ["Si", 0.1236, 0.6264, 0.1312], ["Si", 0.3764, 0.8736, 0.1312], ["Si", 0.6236, 0.1264, 0.1312], ["Si", 0.8764, 0.3736, 0.1312], ["Si", 0.6236, 0.6264, 0.1312], ["Si", 0.8764, 0.8736, 0.1312], ["Si", 0.9983, 0.9979, 0.0859], ["Si", 0.2502, 0.2502, 0.0882], ["Si", 0.0027, 0.4999, 0.0875], ["Si", 0.2446, 0.751, 0.0865], ["Si", 0.5031, 0.9966, 0.0906], ["Si", 0.7495, 0.2511, 0.0901], ["Si", 0.5, 0.4986, 0.0877], ["Si", 0.7536, 0.747, 0.0884], ["Ge", 0.1208, 0.3678, 0.0419], ["Si", 0.3817, 0.1235, 0.0496], ["Ge", 0.1057, 0.8611, 0.0368], ["Si", 0.3683, 0.6178, 0.0461], ["Ge", 0.6236, 0.3669, 0.0441], ["Si", 0.8723, 0.1319, 0.0469], ["Ge", 0.6221, 0.867, 0.0458], ["Si", 0.879, 0.624, 0.0458], ["Si", 0.9716, 0.2588, 0.9982], ["Ge", 0.2724, 0.9875, 0.0043], ["Si", 0.0475, 0.7378, 0.9701], ["Ge", 0.2481, 0.501, 0.9949], ["Si", 0.5183, 0.2179, 0.0024], ["Ge", 0.7377, 0.0132, 0.0048], ["Si", 0.4762, 0.7581, 0.0049], ["Ge", 0.7724, 0.4791, 0.0012], ["O", 0.0456, 0.6089, 0.8495], ["La", 0.5356, 0.7606, 0.5214], ["La", 0.2122, 0.2424, 0.9271], ["Si", 0.0955, 0.7251, 0.8224], ["La", 0.5248, 0.7821, 0.7264], ["O", 0.6438, 0.6309, 0.5679], ["O", 0.4608, 0.2091, 0.7271], ["O", 0.1447, 0.6234, 0.9732], ["O", 0.8036, 0.4598, 0.7542], ["O", 0.9637, 0.74, 0.5559], ["O", 0.223, 0.2349, 0.4822], ["La", 0.805, 0.2035, 0.7353], ["O", 0.8188, 0.3771, 0.8491], ["O", 0.4794, 0.0502, 0.8282], ["La", 0.7105, 0.5245, 0.694], ["La", 0.6807, 0.9749, 0.8121], ["La", 0.3721, 0.4567, 0.7192], ["O", 0.7847, 0.2701, 0.4859], ["O", 0.2615, 0.2853, 0.675], ["La", 0.0526, 0.2293, 0.8245], ["O", 0.1247, 0.6443, 0.6174], ["O", 0.5212, 0.7106, 0.9587], ["O", 0.7147, 0.5173, 0.9509], ["O", 0.9319, 0.6655, 0.6944], ["O", 0.7233, 0.9493, 0.5531], ["La", 0.9082, 0.6308, 0.6138], ["O", 0.548, 0.5724, 0.7464], ["O", 0.0191, 0.181, 0.9584], ["O", 0.7534, 0.6175, 0.874], ["O", 0.4836, 0.0627, 0.6589], ["O", 0.1085, 0.3725, 0.8771], ["La", 0.8545, 0.2684, 0.6196], ["O", 0.5756, 0.3396, 0.5469], ["La", 0.1593, 0.7361, 0.685], ["O", 0.3702, 0.239, 0.8781], ["O", 0.9372, 0.1235, 0.6738], ["O", 0.3761, 0.3833, 0.4479], ["O", 0.2824, 0.395, 0.7832], ["O", 0.873, 0.8797, 0.4542], ["O", 0.1878, 0.5293, 0.6961], ["La", 0.2604, 0.5024, 0.8444], ["O", 0.6854, 0.2188, 0.8028], ["La", 0.6068, 0.1322, 0.5343], ["La", 0.0108, 0.4822, 0.7323], ["La", 0.3237, 0.9857, 0.6092], ["O", 0.6686, 0.1499, 0.6043], ["O", 0.3864, 0.1118, 0.5554], ["O", 0.872, 0.4395, 0.5708], ["La", 0.3778, 0.4171, 0.5337], ["O", 0.4556, 0.2748, 0.9603], ["O", 0.1025, 0.8349, 0.9364], ["Si", 0.7511, 0.2453, 0.8493], ["La", 0.9189, 0.5039, 0.8986], ["O", 0.8075, 0.9463, 0.9608], ["O", 0.2177, 0.1317, 0.7907], ["O", 0.971, 0.1702, 0.5659], ["La", 0.5169, 0.2786, 0.6368], ["O", 0.5936, 0.9994, 0.7302], ["O", 0.3712, 0.4217, 0.6051], ["O", 0.3603, 0.5468, 0.9056], ["O", 0.0384, 0.0315, 0.4817], ["La", 0.2663, 0.0159, 0.4994], ["Si", 0.4717, 0.0664, 0.7119], ["La", 0.9475, 0.9846, 0.8999], ["La", 0.0189, 0.3096, 0.5163], ["O", 0.7125, 0.3078, 0.6762], ["O", 0.5281, 0.4724, 0.6656], ["O", 0.1298, 0.6275, 0.4539], ["O", 0.6303, 0.127, 0.4492], ["O", 0.6114, 0.1106, 0.9833], ["O", 0.7459, 0.9064, 0.8776], ["O", 0.7177, 0.704, 0.4795], ["La", 0.1664, 0.4216, 0.6274], ["O", 0.1243, 0.0876, 0.8749], ["O", 0.9196, 0.6877, 0.9515], ["O", 0.3511, 0.9849, 0.7232], ["O", 0.3971, 0.9036, 0.8899], ["O", 0.3735, 0.6352, 0.5502], ["O", 0.0857, 0.6884, 0.7713], ["La", 0.2684, 0.9711, 0.833], ["O", 0.2866, 0.7931, 0.4781], ["O", 0.0294, 0.9186, 0.7052], ["O", 0.9586, 0.4302, 0.6586], ["O", 0.9435, 0.4869, 0.4782], ["La", 0.4943, 0.0822, 0.9078], ["O", 0.4847, 0.9736, 0.4822], ["La", 0.6655, 0.9352, 0.6246], ["O", 0.8402, 0.0151, 0.7661], ["La", 0.1777, 0.143, 0.7179], ["O", 0.5211, 0.5394, 0.4817], ["O", 0.0101, 0.2674, 0.7512], ["O", 0.901, 0.9179, 0.6294], ["La", 0.9017, 0.8189, 0.754], ["O", 0.2892, 0.0613, 0.955], ["La", 0.4507, 0.2493, 0.8069], ["La", 0.4743, 0.6348, 0.6191], ["O", 0.512, 0.4471, 0.8382], ["O", 0.3677, 0.7086, 0.6821], ["O", 0.699, 0.7721, 0.7781], ["La", 0.1647, 0.6838, 0.5417], ["O", 0.8903, 0.375, 0.9803], ["O", 0.1921, 0.9079, 0.5536], ["O", 0.16, 0.4402, 0.5481], ["O", 0.8587, 0.1424, 0.8549], ["La", 0.6806, 0.551, 0.8079], ["La", 0.5367, 0.4304, 0.9107], ["La", 0.7179, 0.755, 0.9271], ["O", 0.3704, 0.857, 0.9909], ["La", 0.7273, 0.4902, 0.5199], ["O", 0.4874, 0.8535, 0.5914], ["La", 0.3102, 0.7494, 0.921], ["La", 0.939, 0.9503, 0.551], ["O", 0.6444, 0.236, 0.8851], ["Si", 0.9946, 0.9912, 0.661], ["O", 0.6393, 0.7375, 0.6673], ["O", 0.2398, 0.7373, 0.8377], ["O", 0.1326, 0.0077, 0.6421], ["O", 0.0275, 0.8553, 0.8286]]}, "definitions": "The barrier for holes is the channel's valence edge less the insulator's, and that for electrons is the insulator's conduction edge less the channel's. By our own rule, the glass's valence edge passes over one filled level for every 20 anions, which in oxides usually puts it 0.2 to 0.7 eV under the highest, and with nitrogen can put it further. Its conduction edge passes over up to as many empty levels that are spread over fewer than ten atoms.", "run_times": ["r²SCAN and HSE06 on the channel's crystal in our DFT code (8 atoms): 120 s on 16 vCPUs (Intel Xeon).", "melt, quench and vibrations of the glass with PET-MAD, 6 runs (97 atoms): 786 to 857 s each on 4 vCPUs (Intel Xeon).", "r²SCAN relaxation of the glass in our DFT code, 6 runs (97 atoms): 129 to 767 s each on 16 vCPUs (AMD EPYC, Intel Xeon).", "levels of the glass in our DFT code, once with HSE06 and twice with dielectric-dependent PBE0, 6 runs (97 atoms): 252 to 488 s each on 16 vCPUs (AMD EPYC, Intel Xeon).", "melt and quench of the insulator on the channel with PET-MAD, 10 runs (206 atoms): 601 to 1,225 s each on 16 vCPUs (AMD EPYC, Intel Xeon).", "r²SCAN relaxation of the stack in our DFT code, 10 runs (206 atoms): 216 to 392 s each on 16 vCPUs (AMD EPYC, Intel Xeon)."]}